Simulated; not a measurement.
{"formula": "Ga3AlN4", "space_group": "P-43m", "property": "point defect", "of": {"defect": "Ho on Ga's site"}, "method": {"name": "HSE06 supercell at one k-point, with the atoms held where r²SCAN left them after a search in PBEsol, and corrected for its size, with the 4f electrons of Ho held in the core, as many as Ho³⁺ has", "program": "VASP 6.6.1, with our DFT code for the band gap and the permittivities, and pydefect 0.10.1 for the correction", "known_error": "This sort of defect wasn't checked systematically, but donors' levels deeper than 0.1 eV were 0.3 eV from measured ones on average, and anion vacancies' 0.5 eV; any level at which the 4f shell of Ho gains or loses an electron is missing, and so is any charge that needs one; it binds localised holes less deeply than our study in r²SCAN, by up to 2 eV in the widest gaps."}, "notes": ["The 4f electrons of Ho are held in the core, so any band edge, level or trapping that they would bring is left out.", "An electron that might trap itself beside it wasn't sought. Only the nearest neighbours are listed, so longer bonds may be left out.", "The remaining notes are on the crystal's structure and ground state.", "The gap in r²SCAN is typically 20 to 30% too narrow, by our tests."], "caution": "Some of these results are doubtful; see the notes after them.", "structure": {"cell": {"a": 4.466}, "sites": [["Ga", "3c", 0, 0.5, 0.5], ["Al", "1a", 0, 0, 0], ["N", "4e", 0.2447, 0.2447, 0.2447]], "relaxed_in": "r²SCAN", "starting_structure": "a calculated one from the Open Quantum Materials Database"}, "values": {"host_band_gap_eV": 3.63, "stable_charges": [0], "transition_levels": []}, "ground_state": {"method": "r²SCAN", "program": "our DFT code", "energy_above_hull_meV_per_atom": 12, "magnetic_order": "none"}, "notes_on_the_results": {"notes": ["Charges from +2 to −2 were calculated, in a supercell of 72 atoms whose images lie 10.0 Å apart. There, at one mean-value k-point, away from Γ, VASP relaxed 14 defect structures with PBEsol, and then, with r²SCAN, the best at each charge that the defect held. A relaxation stops, often at its first step in the second functional, once it is predicted to gain under 4 meV more in the first or 8 meV in the second, and that gain is counted. One that runs out of steps may have up to 50 meV left. The size correction (after Kumagai and Oba) uses a static permittivity of 9.4.", "VASP then ran HSE06 on two of the defect's structures and on the perfect cell, with the atoms held. Those are the states that were stable in r²SCAN or might become so, and the hybrid hasn't tested any other charge. The valence-band top is the perfect cell's highest level, moved by r²SCAN's step from its k-point to the true top, and the gap of 3.6 eV is HSE06's by our DFT code.", "The defect is neutral at every Fermi level, with no level found in the gap. No positive state was found to be stable in the gap (though the crossing (+1/0) lies only 0.08 eV inside the valence band). No negative state was found to be stable in the gap.", "Counting from the valence-band top, the study from r²SCAN's energies, in the same gap, has (+1/0) at 0.16 eV. That study's energy at a charge of +1 isn't plain r²SCAN's, whose self-interaction tends to spread a carrier. The trapped hole's energy is taken from its orbital, as calculated in the same structure without that carrier.", "At a charge of 0, it has 4 N at 2.18 Å, where Ga had 4 N at 1.95 Å.", "HSE06 often makes so wide a gap too narrow, by a few tenths of an eV or, in the widest, by over 2 eV, so levels may lie further from one edge or both than is given, and one just inside the true gap may be missed.", "The remaining notes are on the crystal's structure and ground state.", "Another structure of this formula, one from the Materials Project in space group Pm, lies 8 meV per atom below the crystal."]}, "run_times": {"this_property": ["Our DFT code, r²SCAN single point (8 atoms, 5×5×5 k-mesh): 5 s on 4 vCPUs (AMD EPYC).", "Our DFT code, HSE06 single point (8 atoms, 5×5×5 k-mesh): 6 s on 16 vCPUs (AMD EPYC).", "Our DFT code, r²SCAN single point with band energies (8 atoms, 256 k-points, bands at 4 k-points): 6 s on 4 vCPUs (AMD EPYC).", "Our DFT code, r²SCAN DFPT Γ-point phonons, permittivity and Born charges with their ground state (8 atoms, 256 k-points, further k-points of its own for the field's response): 11 s on 16 vCPUs (AMD EPYC).", "pydefect, finite-size charge corrections, 17 runs: 2 to 4 s each on 4 vCPUs (AMD EPYC), summing to 41 s.", "Its runs, timed or not, include those on the perfect crystal, and the semilocal search for the defect's structures."]}}